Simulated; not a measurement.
{"formula": "Sr3YFeO6", "space_group": "R-3c", "property": "phonon spectrum", "method": {"name": "harmonic phonons by finite displacements in r²SCAN+U", "program": "The DFT code for the forces and phonopy 4.13 for the interpolation, with our own scripts for the force constants and sums", "known_error": "In our tests of r²SCAN on magnetic insulators, mostly with a U, the highest optical frequency at Γ, without any longitudinal shift, was typically 1% from the measured one and at worst 35% (17 crystals), and the entropy, which lacks the spins' part, up to 22% too low (4)."}, "notes": ["The force constants are from frozen waves at 4 distinct wavevectors, on a superlattice that is at least 13 Å across.", "Its magnetic state has less symmetry than its space group, as has any distortion that comes with it, which can split modes, and where it makes two kinds of one named point, the softer is listed.", "The LO–TO splitting is from Born charges and ε∞ found by perturbation theory with PBEsol+U, on the crystal as relaxed in PBEsol+U, with a U of 3.5 eV on Fe, so the longitudinal modes and the highest frequency are less sure than the rest.", "The sums over the modes are given whether or not the crystal survives to each temperature, and leave out anharmonicity, thermal expansion and the spins' part.", "An instability between the calculated wavevectors could be missed, as could a weak one to a uniform strain.", "The Debye temperature is that of a Debye spectrum with the same mean frequency, and can lie far from the usual one, which rests on the sound waves.", "The dispersion's lines are in the reciprocal axes of the conventional cell, and run from Γ up to the wave that doubles the primitive cell. A point with * is interpolated, which is least sure for the lowest branches, and can make a real mode imaginary. At ζ = 0 the longitudinal modes have their shift for that direction.", "Wavevectors q are in the reciprocal axes of the conventional cell.", "The remaining notes are on the crystal's structure and ground state.", "In our tests on oxides, the gap in r²SCAN with a U missed measured ones by 0.5 eV on average, and was about as often too wide as too narrow.", "r²SCAN+U can choose the wrong magnetic order, or give one to a crystal that really has none."], "values": {"has_imaginary_modes": false, "highest_frequency_cm-1": 579, "optical_frequencies_at_gamma_cm-1": [105, 105, 115, 116, 116, 123, 125, 125, 127, 127, 127, 127, 150, 150, 153, 161, 170, 170, 187, 187, 187, 199, 199, 201, 206, 206, 214, 241, 248, 261, 265, 265, 281, 288, 288, 299, 299, 316, 316, 338, 338, 368, 368, 368, 381, 381, 392, 392, 405, 405, 407, 407, 413, 417, 448, 458, 458, 475, 475, 498, 545, 551, 576], "frequencies_at_zone_boundary_cm-1": {"q = (1/2, 0, 1/2)": [71, 71, 86, 86, 115, 115, 120, 120, 121, 121, 132, 132, 134, 134, 138, 138, 151, 151, 162, 162, 176, 176, 184, 184, 187, 187, 202, 202, 206, 206, 228, 228, 284, 284, 289, 289, 293, 293, 304, 304, 324, 324, 344, 345, 356, 356, 368, 368, 383, 383, 395, 395, 415, 415, 430, 430, 440, 440, 473, 473, 514, 514, 529, 529, 570, 570], "q = (0, 1/2, 1)": [85, 93, 96, 98, 102, 104, 112, 115, 116, 122, 122, 133, 133, 134, 147, 152, 155, 156, 163, 166, 170, 174, 184, 186, 187, 192, 194, 200, 209, 232, 240, 244, 249, 254, 263, 276, 292, 293, 296, 311, 321, 324, 339, 341, 348, 363, 369, 371, 379, 388, 389, 395, 400, 401, 420, 436, 442, 481, 483, 500, 502, 509, 520, 548, 549, 579], "q = (0, 0, 3/2)": [109, 109, 109, 109, 113, 113, 119, 119, 119, 119, 131, 131, 131, 131, 145, 145, 156, 156, 159, 159, 173, 173, 173, 173, 184, 184, 196, 196, 196, 196, 263, 263, 267, 267, 267, 267, 302, 302, 302, 302, 325, 325, 344, 344, 344, 344, 355, 356, 377, 377, 377, 377, 410, 410, 410, 410, 491, 492, 500, 500, 500, 500, 530, 530, 564, 564]}, "dispersion_cm-1": {"(ζ, 0, 0)": {"ζ = 0": [0, 0, 0, 105, 105, 115, 116, 117, 123, 125, 125, 127, 127, 127, 129, 150, 150, 153, 161, 170, 177, 187, 187, 199, 199, 201, 201, 206, 214, 233, 241, 248, 261, 265, 265, 281, 288, 289, 299, 316, 316, 330, 338, 338, 367, 368, 370, 381, 392, 392, 403, 405, 405, 407, 413, 417, 448, 458, 458, 462, 475, 498, 543, 545, 551, 576], "ζ = 3/4*": [86, 90, 92, 94, 110, 112, 115, 118, 118, 120, 125, 129, 134, 137, 142, 146, 153, 156, 158, 163, 167, 173, 174, 181, 186, 195, 197, 206, 210, 239, 240, 244, 253, 261, 266, 277, 286, 291, 307, 308, 315, 317, 336, 339, 350, 354, 370, 371, 384, 385, 387, 398, 403, 411, 421, 424, 467, 468, 479, 484, 508, 517, 531, 537, 552, 578], "ζ = 3/2": [85, 93, 96, 98, 102, 104, 112, 115, 116, 122, 122, 133, 133, 134, 147, 152, 155, 156, 163, 166, 170, 174, 184, 186, 187, 192, 194, 200, 209, 232, 240, 244, 249, 254, 263, 276, 292, 293, 296, 311, 321, 324, 339, 341, 348, 363, 369, 371, 379, 388, 389, 395, 400, 401, 420, 436, 442, 481, 483, 500, 502, 509, 520, 548, 549, 579]}, "(ζ, ζ, 0)": {"ζ = 0": [0, 0, 0, 105, 105, 115, 116, 117, 123, 125, 125, 127, 127, 127, 129, 150, 150, 153, 161, 170, 177, 187, 187, 199, 199, 201, 201, 206, 214, 233, 241, 248, 261, 265, 265, 281, 288, 289, 299, 316, 316, 330, 338, 338, 367, 368, 370, 381, 392, 392, 403, 405, 405, 407, 413, 417, 448, 458, 458, 462, 475, 498, 543, 545, 551, 576], "ζ = 1/3*": [67, 71, 97, 103, 106, 109, 114, 116, 118, 122, 129, 129, 131, 134, 136, 143, 150, 153, 162, 172, 173, 178, 182, 184, 192, 195, 196, 211, 215, 233, 235, 241, 248, 257, 265, 278, 289, 292, 300, 315, 321, 324, 337, 339, 354, 360, 369, 379, 381, 386, 392, 397, 400, 406, 417, 440, 442, 461, 477, 495, 496, 506, 533, 548, 548, 578], "ζ = 1/2": [85, 93, 96, 98, 102, 104, 112, 115, 116, 122, 122, 133, 133, 134, 147, 152, 155, 156, 163, 166, 170, 174, 184, 186, 187, 192, 194, 200, 209, 232, 240, 244, 249, 254, 263, 276, 292, 293, 296, 311, 321, 324, 339, 341, 348, 363, 369, 371, 379, 388, 389, 395, 400, 401, 420, 436, 442, 481, 483, 500, 502, 509, 520, 548, 549, 579]}, "(0, 0, ζ)": {"ζ = 0": [0, 0, 0, 105, 105, 115, 116, 116, 123, 125, 125, 127, 127, 127, 127, 150, 150, 153, 161, 170, 170, 187, 187, 189, 199, 199, 201, 206, 206, 214, 241, 248, 265, 265, 281, 288, 288, 299, 299, 316, 316, 338, 338, 365, 367, 367, 381, 381, 392, 392, 405, 405, 407, 407, 413, 417, 448, 458, 458, 475, 475, 498, 544, 545, 551, 576], "ζ = 3/4*": [69, 69, 107, 107, 109, 109, 110, 116, 116, 117, 123, 135, 135, 135, 143, 146, 148, 148, 164, 166, 170, 171, 183, 183, 183, 192, 192, 204, 205, 205, 241, 259, 259, 268, 289, 289, 291, 301, 301, 305, 310, 310, 342, 342, 350, 350, 365, 379, 379, 383, 383, 404, 404, 427, 427, 435, 449, 449, 473, 509, 509, 510, 517, 539, 560, 578], "ζ = 3/2": [109, 109, 109, 109, 113, 113, 119, 119, 119, 119, 131, 131, 131, 131, 145, 145, 156, 156, 159, 159, 173, 173, 173, 173, 184, 184, 196, 196, 196, 196, 263, 263, 267, 267, 267, 267, 302, 302, 302, 302, 325, 325, 344, 344, 344, 344, 355, 356, 377, 377, 377, 377, 410, 410, 410, 410, 491, 492, 500, 500, 500, 500, 530, 530, 564, 564]}}, "density_of_states": {"bin_width_cm-1": 40, "percent_of_modes": [0, 2, 11, 15, 13, 6, 5, 10, 7, 9, 6, 4, 5, 4, 2]}, "mean_frequency_cm-1": 276, "mean_frequency_by_element_cm-1": {"Sr": 143, "Y": 207, "Fe": 247, "O": 360}, "debye_temperature_of_the_mean_frequency_K": 530, "widest_gap_cm-1": 0, "zero_point_energy_meV_per_atom": 51.4, "vibrational_free_energy_meV_per_atom": {"50 K": 51, "100 K": 49, "200 K": 38, "298 K": 18, "600 K": -83, "1000 K": -273}, "vibrational_entropy_J_per_K_mol_atoms": {"50 K": 1.4, "100 K": 5.9, "200 K": 15.6, "298 K": 23.5, "600 K": 39.4, "1000 K": 51.7}, "isochoric_heat_capacity_J_per_K_mol_atoms": {"50 K": 3.6, "100 K": 10.1, "200 K": 17.8, "298 K": 21.1, "600 K": 23.9, "1000 K": 24.5}, "isochoric_specific_heat_at_298_K_J_per_g_K": 0.461, "mean_on_site_force_constant_N_per_m": {"Sr": 119, "Y": 283, "Fe": 238, "O": 135}, "rms_displacement_along_one_axis_at_298_K_Å": {"Sr": 0.076, "Y": 0.066, "Fe": 0.069, "O": 0.084}, "rms_displacement_along_one_axis_at_0_K_Å": {"Sr": 0.039, "Y": 0.034, "Fe": 0.039, "O": 0.059}, "rms_displacement_by_axis_at_298_K_Å": {"Sr": {"c": 0.076, "perpendicular to c": 0.076}, "Y": {"c": 0.057, "perpendicular to c": 0.069}, "Fe": {"c": 0.06, "perpendicular to c": 0.073}, "O": {"c": 0.077, "perpendicular to c": 0.087}}}, "structure": {"cell": {"a": 9.804, "c": 11.37}, "sites": [["Sr", "18e", 0.3664, 0, 0.25], ["Fe", "6b", 0, 0, 0], ["Y", "6a", 0, 0, 0.25], ["O", "36f", 0.021, 0.176, 0.3889]], "relaxed_in": "r²SCAN+U (U = 2.5 eV on Fe)", "starting_structure": "a guess, made by putting other elements into a known structure and scaling its cell"}, "ground_state": {"method": "r²SCAN+U", "program": "dft", "energy_above_hull_meV_per_atom": 27, "magnetic_order": "antiferromagnetic"}, "notes_on_the_results": {"notes": ["The optical frequencies at Γ are without the shift of the longitudinal modes, which takes none above the highest.", "The zone's boundary is listed only where a wave doubles the cell. The softest mode there has 53% of its kinetic energy on Sr, 22% on Y and 16% on O, and moves the atoms mostly perpendicular to c.", "The spectrum has no gap wider than 6 cm⁻¹.", "The forces are those of its calculated antiferromagnetic order at 0 K."]}, "run_times": {"this_property": ["r²SCAN+U single point, 107 runs (spin-polarised): from 60 s (44 atoms, 4×4×4 k-mesh) to 5.2 min (88 atoms, 32 k-points) on 16 vCPUs (AMD EPYC), summing to 6.2 h.", "PBEsol+U single point (44 atoms, 16 k-points, spin-polarised): 42 s on 4 vCPUs (AMD EPYC).", "PBEsol+U single point (44 atoms, 4×4×4 k-mesh, spin-polarised): 31 s on 16 vCPUs (AMD EPYC).", "PBEsol+U relaxation (44 atoms, 16 k-points, spin-polarised, 5 steps): 23 s on 16 vCPUs (AMD EPYC).", "PBEsol+U single point with band energies, 2 runs (44 atoms, 4×4×4 k-mesh, spin-polarised): 63 s (bands at 25 k-points) and 65 s (bands at 27 k-points) on 16 vCPUs (AMD EPYC).", "PBEsol+U DFPT permittivity and Born charges with their ground state (44 atoms, 3×3×3 k-mesh, further k-points of its own for the field's response, spin-polarised): 2.2 min on 16 vCPUs (AMD EPYC).", "phonopy, phonon spectrum and thermal properties from given force constants (22 atoms): 4 s on 4 vCPUs (AMD EPYC).", "phonopy, phonon density of states from given force constants (22 atoms): 2 s on 4 vCPUs (AMD EPYC).", "phonopy, phonon dispersion from given force constants (22 atoms): 2 s on 4 vCPUs (AMD EPYC).", "Together these used 101 vCPU-hours."]}}